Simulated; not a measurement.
{"formula": "Mg4SnGe", "space_group": "R-3m", "property": "effective masses", "method": {"name": "r²SCAN without spin–orbit coupling or phonons, as the bare bands' conductivity masses, averaged over each edge's carriers at 300 K", "program": "The DFT code and BoltzTraP2 26.3.1", "known_error": "In our tests against HSE06 with spin–orbit coupling, r²SCAN's mean masses were 8% off for the electrons of 12 semiconductors and 13% off for the holes of nine, which were mostly too light."}, "notes": ["A carrier's mass is the harmonic mean over directions.", "The distance to the next band is the least at one k-point, among the states within 0.1 eV of the edge.", "Spin–orbit coupling on its heavy atoms can change the masses markedly.", "Spin–orbit coupling splits a degenerate valence top, and can make the holes' density-of-states mass lighter.", "Coordinates of k are in the reciprocal axes of the conventional cell.", "The remaining notes are on the crystal's structure and ground state.", "With spin–orbit coupling a gap in r²SCAN is usually too narrow, so it needn't be nearer the real one than the gap without."], "caution": "The crystal's structure or ground state is in some doubt; see the notes after the results.", "values": {"electron_mass_mₑ": 0.28, "electron_masses_by_direction_mₑ": {"in the ab plane": 0.24, "along c": 0.37}, "electron_density_of_states_mass_mₑ": 0.6, "effective_density_of_conduction_states_at_300_K_per_cm3": 1.2e+19, "conduction_bottom_at": "zone-boundary point k = (0, 0.5, 1)", "distance_to_the_next_conduction_band_eV": 0.18, "hole_mass_mₑ": 0.3, "hole_masses_by_direction_mₑ": {"in the ab plane": 0.23, "along c": 1.0}, "hole_density_of_states_mass_mₑ": 0.89, "effective_density_of_valence_states_at_300_K_per_cm3": 2.1e+19, "valence_top_at": "Γ", "distance_to_the_next_valence_band_eV": 0.0}, "structure": {"cell": {"a": 4.647, "c": 22.73}, "sites": [["Mg", "6c", 0, 0, 0.1279], ["Mg", "6c", 0, 0, 0.3785], ["Sn", "3a", 0, 0, 0], ["Ge", "3b", 0, 0, 0.5]], "relaxed_in": "r²SCAN", "starting_structure": "a calculated one from the Alexandria database"}, "ground_state": {"method": "r²SCAN", "program": "dft", "energy_above_hull_meV_per_atom": 18, "magnetic_order": "none"}, "notes_on_the_results": {"notes": ["Two bands meet at the valence top, to within 5 meV.", "The remaining notes are on the crystal's structure and ground state.", "In r²SCAN, a gap as narrow as this crystal's is often half the real one, or less."]}, "run_times": {"this_property": ["r²SCAN single point with band energies, 5 runs (6 atoms, 196 k-points): from 6 s (bands at 1 k-point) to 14 s (bands at 258 k-points) on 4 vCPUs (AMD EPYC), summing to 48 s.", "r²SCAN single point with band energies, 2 runs (6 atoms, 196 k-points, bands at 320 k-points): 6 to 7 s each on 16 vCPUs (AMD EPYC).", "BoltzTraP2, band interpolation and Boltzmann transport (6 atoms, 5 bands, 757 irreducible k-points): 44 s on 4 vCPUs (AMD EPYC).", "Together these used 9.6 vCPU-minutes."]}}